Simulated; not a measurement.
{"formula": "YBO3", "space_group": "Ama2", "property": "effective masses", "method": {"name": "r²SCAN without spin–orbit coupling or phonons, as the bare bands' conductivity masses, averaged over each edge's carriers at 300 K", "program": "The DFT code and BoltzTraP2 26.3.1", "known_error": "In our tests against HSE06 with spin–orbit coupling, r²SCAN's mean masses were 8% off for the electrons of 12 semiconductors and 13% off for the holes of nine, which were mostly too light."}, "notes": ["A carrier's mass is the harmonic mean over directions.", "The distance to the next band is the least at one k-point, among the states within 0.1 eV of the edge.", "Coordinates of k are in the reciprocal axes of the conventional cell.", "The remaining notes are on the crystal's structure and ground state.", "The gap in r²SCAN is typically 20 to 30% too narrow, by our tests."], "values": {"electron_mass_mₑ": 0.61, "electron_masses_by_direction_mₑ": {"along b": 0.44, "along c": 0.67, "along a": 0.88}, "electron_density_of_states_mass_mₑ": 0.61, "effective_density_of_conduction_states_at_300_K_per_cm3": 1.2e+19, "conduction_bottom_at": "Γ", "distance_to_the_next_conduction_band_eV": 0.42, "hole_mass_mₑ": 2.0, "hole_masses_by_direction_mₑ": {"along a": 0.89, "along b": 3.9, "along c": 8.7}, "hole_density_of_states_mass_mₑ": 4.6, "effective_density_of_valence_states_at_300_K_per_cm3": 2.5e+20, "valence_top_at": "near k = (0, 1, 0.23)", "distance_to_the_next_valence_band_eV": 0.18}, "structure": {"cell": {"a": 8.481, "b": 6.446, "c": 4.325}, "sites": [["Y", "4a", 0, 0, 0], ["B", "4b", 0.25, 0.1377, 0.4349], ["O", "4b", 0.25, 0.0743, 0.1334], ["O", "8c", 0.104, 0.1703, 0.5681]], "relaxed_in": "r²SCAN", "starting_structure": "a calculated one from the Materials Project"}, "ground_state": {"method": "r²SCAN", "program": "dft", "energy_above_hull_meV_per_atom": 86, "magnetic_order": "none"}, "notes_on_the_results": {"notes": ["The remaining notes are on the crystal's structure and ground state.", "The crystal lies 86 meV per atom above another structure of this formula, one from the Materials Project in space group Cmcm."]}, "run_times": {"this_property": ["r²SCAN single point with band energies, 2 runs (10 atoms, 108 k-points): 11 s (bands at 29 k-points) and 18 s (bands at 93 k-points) on 4 vCPUs (Intel Xeon).", "r²SCAN single point with band energies, 4 runs (10 atoms, 108 k-points): from 4 s (bands at 293 k-points) to 17 s (bands at 254 k-points) on 16 vCPUs, summing to 36 s.", "BoltzTraP2, band interpolation and Boltzmann transport (10 atoms, 4 bands, 629 irreducible k-points): 37 s on 4 vCPUs (AMD EPYC).", "Together these used 14 vCPU-minutes."]}}